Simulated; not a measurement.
{"material": "amorphous SiO₂/largely crystalline HfO₂ with an oxide layer of 50% B and 50% Dy", "family": "dipole layers between amorphous silica and largely crystalline hafnia", "design": {"dopant": "B", "codopant": "Dy", "share": 50}, "added_cations_1e14_per_cm2": {"B": 3.63, "Dy": 3.63}, "method": "Learned potentials made this structure. NEP89 quenched the two films, and PET-MAD relaxed them, and then, with every mass set to 25 u, melted the middle of the stack at 5000 K, held it at 3200 K for 4.5 ps, cooled it to 1400 K in 9 ps and then to 100 K, and relaxed it. r²SCAN in our DFT code at 500 eV (PAW, Γ point, dipole correction) then relaxed it for up to 12 steps, towards 0.12 eV/Å. Atoms tagged 0 stayed where the potentials put them, and those tagged 2 moved as one body. The undoped stacks' and crystalline oxides' values were calculated beforehand in our DFT code, with the same PAW files. A threshold shift is the vacuum step of a blank, which is the same stack with a layer of HfO₂, less this stack's. The learned potential is poor for open 4f shells, so it melted Y in place of Dy, and only the DFT relaxation tells the two apart. There Dy is trivalent, with its 4f electrons held in the core, so their levels are left out of the gap.", "check_against_measurements": "This method missed its check: for six elements, differences between mean shifts were 0.32 V off, where 0.25 was allowed and predicting no change gives 0.44. That supports a large change's direction, and not its size. The other quantities are unchecked. No measured shift was compared for B. Measured with Dy alone, in other stacks: about −0.25 V from a 1 nm cap, of which an unknown share reached the interface (Van Elshocht et al., Journal of Vacuum Science and Technology B 27, 209, 2009).", "limits": "There is no silicon channel, gate metal or fixed charge, and the layer was put at the interface by hand. The potentials have no explicit long-range electrostatics. PET-MAD's energies favour large dipoles more than r²SCAN's do, so it probably exaggerates differences between layers. The slab's free faces can set its gap. The melt's height is fixed by an assumed volume for each oxide, which the added thickness mostly repeats.", "note": "This is one small glass. Its step scatters from glass to glass by 0.6 to 1.2 V, depending on the layer, so only the mean of many is a prediction. A state's shares are as our DFT code divides it among the atoms, and another division would give other shares.", "caution": "Some of these results are doubtful; see the notes after them.", "zero_of_the_shifts": "The blank only adds HfO₂ to HfO₂, which should shift nothing, yet its vacuum step lies 0.26 ± 0.05 V from that of the stack with no layer, for an unknown cause. So the zero of these shifts is unsure by about that much, and those from the blank were mostly more negative than the measured ones.", "threshold_shift_of_all_cells_V": {"mean": -0.361, "standard_error": 0.077, "cells": 128, "mean_from_the_stack_with_no_layer": -0.097}, "r2SCAN": {"vacuum_step_hafnia_less_silica_eV": -0.869, "slab_gap_eV": 4.349, "highest_filled_state_shares": {"Si": 0.0, "O": 0.94, "Hf": 0.01, "B": 0.02, "Dy": 0.02}, "lowest_empty_state_shares": {"Si": 0.0, "O": 0.4, "Hf": 0.6, "B": 0.0, "Dy": 0.0}, "threshold_shift_V": -0.398, "largest_force_left_eV_per_angstrom": 0.079, "dopants": {"B": {"effective_coordination_number": 2.95, "oxygen_bond_angstrom": 1.366, "share_of_its_oxygens_on_Si": 0.55, "share_of_its_oxygens_on_Hf": 0.18}, "Dy": {"effective_coordination_number": 5.08, "oxygen_bond_angstrom": 2.242, "share_of_its_oxygens_on_Si": 0.32, "share_of_its_oxygens_on_Hf": 0.59}}, "Si_O_Si_bridges": 42, "oxygens_on_one_Si": 12, "O_O_bonds": 0}, "structure_from_the_learned_potentials": {"cell_angstrom": [10.5, 10.5, 29.0], "elements": "Si O Si O O O O O O Si O O Si O O O Si O O O Si O O O Si O O O O O Si O Si Si Si Si Si Si O O O O O Si Si O O O Si O O Si O Si Si O O Si O Si O O O O Si O O O O O Si O O O O Hf O O O O Hf O O Hf O Hf Hf O O O O O Hf O Hf O Hf O Hf Hf Hf O Hf O Hf O Hf O Hf O O Hf O O Hf O Hf O O O O O O Hf Hf Hf Hf O O O O Hf O O O O O O O O O Hf O O B Dy Dy B Dy O B O O B O O Dy O O O O O O O", "tags": "11010110011110111000000011111010111100011100100100101001100110111001000112222112122212121111211211121212221122211211221112111221122222221111221211111111111111111111", "positions_angstrom": [[1.637, 6.927, 14.935], [8.976, 2.849, 12.498], [9.562, 9.841, 6.524], [4.984, 7.353, 14.596], [8.583, 8.67, 5.916], [0.804, 3.239, 12.635], [2.621, 1.572, 11.765], [3.155, 3.699, 8.08], [9.185, 4.072, 5.82], [3.08, 5.746, 11.425], [3.333, 0.973, 9.323], [0.526, 10.137, 15.085], [7.727, 8.552, 9.649], [2.905, 9.26, 7.812], [6.236, 8.974, 12.494], [6.023, 3.101, 10.354], [2.53, 10.029, 9.162], [1.441, 1.63, 7.515], [7.373, 2.01, 5.999], [2.531, 6.176, 7.529], [7.741, 3.559, 6.451], [5.068, 5.57, 7.809], [2.299, 7.861, 5.589], [6.284, 1.317, 8.271], [3.567, 0.58, 10.897], [1.343, 3.044, 9.892], [9.258, 9.044, 9.69], [3.162, 9.511, 10.627], [9.899, 0.461, 11.493], [8.574, 0.166, 7.541], [6.37, 10.286, 11.602], [7.752, 3.458, 8.106], [4.179, 8.609, 15.228], [6.995, 2.511, 9.225], [5.261, 6.18, 13.517], [8.706, 1.561, 11.526], [7.122, 0.737, 7.014], [2.515, 6.272, 5.912], [0.587, 4.054, 7.535], [5.013, 0.69, 11.558], [5.192, 4.62, 13.828], [3.463, 5.752, 9.871], [2.121, 0.061, 5.611], [1.067, 1.28, 5.946], [7.39, 7.778, 12.419], [4.037, 5.784, 5.435], [10.129, 0.573, 5.612], [0.972, 10.22, 9.501], [3.575, 5.255, 8.364], [0.416, 9.106, 7.036], [6.793, 6.424, 13.031], [7.108, 8.424, 6.615], [0.577, 8.574, 11.53], [5.492, 5.781, 6.249], [1.964, 9.177, 6.486], [6.798, 9.824, 10.112], [2.26, 5.51, 14.652], [1.657, 3.068, 8.251], [7.347, 8.009, 8.175], [1.866, 2.984, 11.429], [7.585, 7.448, 10.816], [6.373, 9.893, 6.456], [1.646, 6.455, 11.653], [4.216, 6.462, 12.273], [10.408, 9.691, 10.596], [0.985, 2.749, 5.237], [1.237, 5.369, 5.364], [8.336, 1.945, 10.02], [6.233, 7.219, 5.983], [6.572, 4.59, 5.923], [0.334, 4.105, 5.934], [8.65, 8.343, 13.188], [4.72, 8.903, 16.703], [2.345, 8.106, 21.942], [0.582, 3.172, 23.758], [4.094, 6.992, 22.229], [5.84, 5.585, 21.743], [9.282, 1.586, 18.128], [2.213, 9.04, 18.107], [7.598, 0.365, 23.694], [5.866, 0.114, 19.661], [4.09, 3.176, 23.756], [0.588, 0.363, 23.7], [4.088, 1.741, 22.231], [9.466, 8.95, 17.665], [0.594, 6.989, 22.236], [9.421, 5.225, 19.76], [7.586, 3.175, 23.753], [7.798, 6.696, 20.007], [0.416, 9.361, 19.764], [7.459, 9.417, 19.183], [7.358, 0.928, 12.234], [9.336, 4.325, 23.331], [7.869, 4.027, 19.513], [7.802, 7.627, 18.054], [2.332, 0.329, 21.746], [9.278, 0.094, 19.503], [4.217, 9.4, 19.611], [9.271, 5.191, 16.042], [2.336, 4.324, 23.331], [2.249, 10.438, 19.64], [5.838, 2.856, 21.936], [0.618, 7.839, 18.29], [4.086, 5.616, 23.697], [0.584, 1.738, 22.229], [4.1, 8.424, 23.757], [7.414, 2.68, 18.107], [0.609, 6.691, 20.066], [5.839, 4.326, 23.325], [7.594, 8.425, 23.755], [5.844, 8.109, 21.934], [3.972, 7.895, 18.281], [0.63, 4.088, 19.517], [9.337, 5.585, 21.75], [2.341, 5.308, 19.624], [2.369, 6.533, 18.045], [9.347, 9.577, 23.327], [9.347, 8.107, 21.942], [3.869, 4.056, 19.817], [5.796, 1.278, 18.037], [8.143, 7.042, 16.088], [0.599, 8.422, 23.763], [0.648, 1.777, 16.129], [4.094, 2.613, 18.433], [0.717, 2.508, 18.083], [7.589, 1.741, 22.225], [5.847, 9.574, 23.326], [5.69, 3.779, 18.01], [2.39, 1.275, 18.206], [5.841, 0.332, 21.743], [7.585, 5.617, 23.703], [7.594, 6.992, 22.23], [4.09, 0.365, 23.699], [2.335, 2.853, 21.946], [9.342, 0.332, 21.739], [2.33, 5.58, 21.747], [0.807, 7.524, 13.613], [4.128, 1.409, 20.133], [5.869, 7.001, 18.132], [4.152, 9.98, 14.35], [0.588, 5.614, 23.708], [2.345, 9.574, 23.331], [7.56, 1.373, 20.089], [9.336, 2.859, 21.937], [1.18, 0.727, 15.416], [1.89, 3.55, 15.354], [5.351, 2.987, 12.501], [3.735, 0.789, 14.449], [5.836, 5.324, 19.552], [2.641, 3.579, 17.421], [10.007, 3.515, 13.131], [3.977, 6.696, 20.083], [4.48, 1.83, 14.06], [1.018, 7.525, 12.256], [0.567, 1.385, 20.013], [2.657, 8.075, 15.381], [9.56, 8.586, 15.097], [0.396, 7.01, 16.019], [9.435, 6.257, 18.061], [0.251, 4.167, 16.843], [8.028, 3.826, 16.617], [9.878, 4.325, 14.198], [3.046, 4.101, 11.75], [2.471, 1.145, 14.952]]}, "structure_after_r2SCAN": {"cell_angstrom": [10.5, 10.5, 29.0], "elements": "Si O Si O O O O O O Si O O Si O O O Si O O O Si O O O Si O O O O O Si O Si Si Si Si Si Si O O O O O Si Si O O O Si O O Si O Si Si O O Si O Si O O O O Si O O O O O Si O O O O Hf O O O O Hf O O Hf O Hf Hf O O O O O Hf O Hf O Hf O Hf Hf Hf O Hf O Hf O Hf O Hf O O Hf O O Hf O Hf O O O O O O Hf Hf Hf Hf O O O O Hf O O O O O O O O O Hf O O B Dy Dy B Dy O B O O B O O Dy O O O O O O O", "tags": "11010110011110111000000011111010111100011100100100101001100110111001000112222112122212121111211211121212221122211211221112111221122222221111221211111111111111111111", "positions_angstrom": [[1.757, 6.554, 14.831], [9.093, 2.724, 12.341], [9.562, 9.841, 6.524], [5.288, 7.142, 14.565], [8.583, 8.67, 5.916], [0.935, 2.98, 12.59], [2.831, 1.493, 11.737], [3.155, 3.699, 8.08], [9.185, 4.072, 5.82], [3.146, 5.627, 11.417], [3.449, 0.893, 9.32], [0.684, 9.628, 14.981], [7.839, 8.452, 9.63], [2.905, 9.26, 7.812], [6.4, 8.774, 12.478], [6.081, 2.993, 10.405], [2.584, 9.988, 9.178], [1.441, 1.63, 7.515], [7.373, 2.01, 5.999], [2.531, 6.176, 7.529], [7.741, 3.559, 6.451], [5.068, 5.57, 7.809], [2.299, 7.861, 5.589], [6.284, 1.317, 8.271], [3.72, 0.452, 10.873], [1.391, 2.957, 9.885], [9.39, 8.873, 9.624], [3.241, 9.41, 10.602], [9.919, 0.283, 11.46], [8.574, 0.166, 7.541], [6.513, 10.116, 11.634], [7.752, 3.458, 8.106], [4.359, 8.273, 15.26], [7.028, 2.471, 9.227], [5.367, 5.958, 13.476], [8.761, 1.412, 11.449], [7.122, 0.737, 7.014], [2.515, 6.272, 5.912], [0.587, 4.054, 7.535], [5.141, 0.482, 11.574], [5.271, 4.412, 13.832], [3.557, 5.729, 9.875], [2.121, 0.061, 5.611], [1.067, 1.28, 5.946], [7.485, 7.514, 12.328], [4.037, 5.784, 5.435], [10.129, 0.573, 5.612], [1.039, 10.178, 9.532], [3.575, 5.255, 8.364], [0.416, 9.106, 7.036], [6.827, 6.13, 12.794], [7.108, 8.424, 6.615], [0.661, 8.434, 11.532], [5.492, 5.781, 6.249], [1.964, 9.177, 6.486], [6.969, 9.74, 10.136], [2.315, 5.118, 14.507], [1.657, 3.068, 8.251], [7.347, 8.009, 8.175], [2.002, 2.852, 11.384], [7.679, 7.286, 10.717], [6.373, 9.893, 6.456], [1.684, 6.292, 11.547], [4.214, 6.332, 12.356], [10.492, 9.535, 10.581], [0.985, 2.749, 5.237], [1.237, 5.369, 5.364], [8.363, 1.815, 9.958], [6.233, 7.219, 5.983], [6.572, 4.59, 5.923], [0.334, 4.105, 5.934], [8.767, 7.96, 13.127], [4.855, 8.432, 16.772], [2.333, 7.214, 21.649], [0.57, 2.28, 23.464], [4.082, 6.1, 21.936], [5.828, 4.693, 21.45], [9.262, 0.803, 17.813], [2.229, 8.28, 17.872], [7.586, -0.527, 23.401], [5.828, -0.699, 19.356], [4.078, 2.284, 23.462], [0.576, -0.529, 23.407], [4.076, 0.849, 21.938], [9.436, 8.301, 17.498], [0.582, 6.097, 21.942], [9.422, 4.437, 19.471], [7.574, 2.283, 23.46], [7.757, 5.869, 19.731], [0.431, 8.564, 19.541], [7.41, 8.603, 18.959], [7.458, 0.801, 12.259], [9.324, 3.433, 23.037], [7.882, 3.228, 19.168], [7.738, 6.901, 17.843], [2.32, -0.564, 21.452], [9.27, -0.715, 19.2], [4.185, 8.561, 19.459], [9.19, 4.578, 15.898], [2.324, 3.432, 23.037], [2.256, 9.677, 19.345], [5.826, 1.964, 21.642], [0.626, 7.084, 18.089], [4.074, 4.724, 23.404], [0.572, 0.846, 21.935], [4.088, 7.532, 23.464], [7.393, 1.904, 17.776], [0.617, 5.836, 19.781], [5.827, 3.434, 23.031], [7.582, 7.533, 23.462], [5.832, 7.216, 21.641], [3.967, 7.109, 18.089], [0.588, 3.257, 19.326], [9.325, 4.693, 21.456], [2.352, 4.43, 19.276], [2.367, 5.781, 17.783], [9.335, 8.685, 23.033], [9.335, 7.214, 21.649], [3.926, 3.223, 19.62], [5.79, 0.515, 17.76], [8.173, 6.431, 15.867], [0.587, 7.529, 23.47], [0.624, 1.338, 15.835], [4.085, 1.842, 18.195], [0.65, 1.764, 17.862], [7.577, 0.849, 21.931], [5.835, 8.682, 23.032], [5.659, 2.999, 17.691], [2.348, 0.557, 17.884], [5.829, -0.56, 21.45], [7.573, 4.725, 23.409], [7.582, 6.1, 21.936], [4.078, -0.527, 23.406], [2.323, 1.961, 21.652], [9.33, -0.561, 21.446], [2.318, 4.688, 21.454], [0.922, 7.248, 13.563], [4.084, 0.564, 19.819], [5.844, 6.194, 17.83], [4.313, 9.686, 14.47], [0.576, 4.722, 23.414], [2.333, 8.682, 23.038], [7.542, 0.546, 19.782], [9.324, 1.967, 21.644], [1.253, 0.29, 15.197], [1.853, 3.194, 15.303], [5.423, 2.77, 12.545], [3.846, 0.479, 14.427], [5.842, 4.508, 19.261], [2.581, 3.007, 17.406], [10.138, 3.289, 13.005], [3.979, 5.839, 19.777], [4.611, 1.526, 14.082], [1.084, 7.339, 12.207], [0.537, 0.563, 19.7], [2.883, 7.598, 15.29], [9.632, 8.132, 15.067], [0.525, 6.607, 15.922], [9.405, 5.592, 17.828], [0.21, 3.608, 16.727], [8.013, 3.104, 16.296], [10.003, 4.06, 14.09], [3.143, 3.988, 11.688], [2.52, 0.801, 14.748]]}, "notes_on_the_results": {"known_limit": "Where our DFT code holds a lanthanide's 4f shell in the core, it uses pslibrary's PAW files with an added f projector. That projector was set by agreement with VASP, so a repeat in VASP isn't wholly independent. "}, "run_times": ["melt and quench of 2 cells with the learned potential PET-MAD, 64 runs (164 atoms): 2,063 to 5,415 s each on 4 vCPUs (AMD EPYC, Intel Xeon).", "r²SCAN relaxation in our DFT code, 128 runs (164 atoms): 121 to 945 s each on 16 vCPUs (AMD EPYC, Intel Xeon).", "HSE06 single point in our DFT code, 4 runs (164 atoms): 488 to 1,310 s each on 16 vCPUs (AMD EPYC, Intel Xeon)."]}